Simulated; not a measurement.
{"formula": "Fe2Co2Ni3", "space_group": "C2/m", "property": "Bader charges", "method": {"name": "r²SCAN, with Bader's analysis of the density", "program": "our DFT code", "known_error": "In our tests on over 100 crystals, our DFT code's and VASP's mean charges of an element differed by 0.01 e in the median, and by about 0.3 e at most, in perchlorates, where our DFT code's match a calculation with all the electrons."}, "notes": ["A Bader charge is not an oxidation state: in a salt it's usually smaller, and in an alloy it also counts how the atoms share the space.", "Our own script averages the atoms' charges, and gives any maximum of the density on a bond between two like atoms of a non-metal or metalloid to those atoms.", "Electrons between the atoms, as in an electride, count as an atom's unless the density has a maximum there.", "The remaining notes are on the crystal's structure and ground state.", "r²SCAN puts the magnetic metals Cr, Fe and Co too low in energy beside many of their compounds, so one that has been made can seem unstable, most of all where that element is among its competing phases.", "r²SCAN can give a metal moments that are too large, or that the real one lacks, and can choose the wrong order."], "structure": {"cell": {"a": 8.5, "b": 3.115, "c": 5.924, "beta": 99.33}, "sites": [["Fe", "4i", 0.4302, 0, 0.2785], ["Co", "4i", 0.1436, 0, 0.4297], ["Ni", "2a", 0, 0, 0], ["Ni", "4i", 0.2843, 0, 0.8572]], "relaxed_in": "r²SCAN", "starting_structure": "a calculated one from the Alexandria database"}, "values": {"mean_charges_e": {"Fe": 0.37, "Co": -0.05, "Ni": -0.21}, "mean_basin_volumes_Å3": {"Fe": 10.5, "Co": 11.3, "Ni": 11.3}}, "ground_state": {"method": "r²SCAN", "program": "our DFT code", "energy_above_hull_meV_per_atom": 87, "magnetic_order": "ferromagnetic"}, "run_times": {"this_property": ["Our DFT code, r²SCAN single point with Bader charges (7 atoms, 1,296 k-points, spin-polarised): 76 s on 16 vCPUs (AMD EPYC)."]}}